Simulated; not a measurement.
{"formula": "Rb2KZn2F7", "space_group": "I4/mmm", "property": "band gap", "method": {"name": "HSE06, without phonons or spin–orbit coupling, but for the values that name the coupling", "program": "dft"}, "notes": ["Coordinates of k are in the reciprocal axes of the conventional cell."], "values": {"band_gap_eV": 6.61, "gap_type": "indirect", "valence_top_at": "zone-boundary point k = (0.5, 0.5, 0)", "conduction_bottom_at": "Γ", "least_direct_gap_eV": 7.92, "least_direct_gap_at": "Γ", "band_gap_with_spin_orbit_eV": 6.61}, "structure": {"cell": {"a": 4.093, "c": 21.748}, "sites": [["Rb", "4e", 0, 0, 0.184], ["K", "2a", 0, 0, 0], ["Zn", "4e", 0, 0, 0.4072], ["F", "2b", 0, 0, 0.5], ["F", "4e", 0, 0, 0.3146], ["F", "8g", 0, 0.5, 0.091]], "relaxed_in": "r²SCAN", "starting_structure": "a calculated one, made by putting other elements into a structure from the Materials Project or the Crystallography Open Database and relaxing it with the learned potential PET-OMat"}, "ground_state": {"method": "r²SCAN", "program": "dft", "energy_above_hull_meV_per_atom": 0, "band_gap_eV": 4.93, "magnetic_order": "none"}, "notes_on_the_results": {"notes": ["Spin–orbit coupling doesn't change the gap in r²SCAN on this structure, and so is taken not to change HSE06's."], "on_the_method": {"known_error": "In our tests on 19 halides to which it gave over 6 eV, HSE06 was 2 eV narrower than the measured gap on average."}}, "run_times": {"this_property": ["HSE06 single point with band energies (12 atoms, 25 k-points, bands at 5 k-points): 8 s on 16 vCPUs (Intel Xeon).", "r²SCAN+SOC single point with band energies (12 atoms, 64 k-points, with a search for the band edges over many further k-points): 9 s on 16 vCPUs (AMD EPYC).", "Together these used 4.5 vCPU-minutes.", "Of these, the runs added for a study of the band edges with spin–orbit coupling (methods run: r²SCAN+SOC) used 2.4 vCPU-minutes.", "A calculation may also rest on runs that weren't added for it."]}}